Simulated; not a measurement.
{"formula": "ZnMo2O4", "space_group": "Fd-3m", "property": "altermagnetism and spin splitting", "method": {"name": "r²SCAN+U (U = 2.7 eV on Mo)", "program": "dft", "known_error": "Its classing of a given order agreed with a second analysis for all 137 antiferromagnets in our tests, so it is as sure as the calculated order and structure."}, "notes": ["These values belong to the calculated collinear order, which may well not be the real one, and another order would have others.", "The remaining notes are on the crystal's structure and ground state.", "The gap in r²SCAN+U may be too narrow, but a U on Mo or W can also open a gap in a crystal that is really a metal.", "r²SCAN+U can choose the wrong magnetic order, or give one to a crystal that really has none."], "caution": "The crystal's structure or ground state is in some doubt; see the notes after the results.", "structure": {"origin_choice": 2, "cell": {"a": 8.763}, "sites": [["Zn", "8a", 0.125, 0.125, 0.125], ["Mo", "16d", 0.5, 0.5, 0.5], ["O", "32e", 0.2558, 0.2558, 0.2558]], "relaxed_in": "r²SCAN+U (U = 2.7 eV on Mo)", "starting_structure": "a calculated one from the Alexandria database"}, "values": {"is_altermagnet": false, "largest_spin_moment_within_a_sphere_μB": 1.74, "best_other_order_less_best_altermagnet_meV_per_magnetic_atom": -4.3}, "ground_state": {"method": "r²SCAN+U", "program": "dft", "energy_above_hull_meV_per_atom": 0, "magnetic_order": "antiferromagnetic"}, "notes_on_the_results": {"notes": ["In the calculated order, spins are opposed in 2/3 of the Mo–Mo pairs at 3.10 Å. The real crystal's pattern can be another.", "It isn't an altermagnet, since a translation takes one spin's atoms to the other's, which makes the two spins' bands the same at every k-point. Of the orders that were searched, the best altermagnet lies 4.3 meV per Mo higher. That compares the best order of each sort on the structure and k-points of the search's rougher runs, and so leaves out what each gains by relaxing.", "The remaining notes are on the crystal's structure and ground state.", "In its magnetic order, a distortion strains the crystal by up to 0.9% and shifts atoms by up to 0.04 Å, which is averaged out in the structure that is given.", "A U works against bonds between atoms of Mo or W, and favours moments in their place. In this crystal, atoms of Mo or W have moments, and their polyhedra share edges or faces. Not all such neighbours really bond. But if these do, their moments, their couplings and the gap may be false, and a form with shorter bonds may be more stable. An oxide may also seem much more stable than it is: of 36 with such moments, the U lowered the energy above the hull in 28, and by over 100 meV per atom in 11."]}}